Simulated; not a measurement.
{"formula": "Cs3Pb2NpS6", "space_group": "C2/m", "property": "refractive index and optical absorption", "method": {"name": "r²SCAN+rVV10 by independent particles, moved to HSE06's gap, without excitons, local fields, phonons or spin–orbit coupling", "program": "dft", "known_error": "We have no test on magnets, and in our tests on 54 other crystals with direct gaps over 1.2 eV, it missed the refractive index measured below the gap by 3% on average."}, "notes": ["Spin–orbit coupling, which is left out, splits a partly filled f shell, and may change the gap and this spectrum markedly.", "The onsets share the error of HSE06's gap. We have no test on such magnets, and in our tests on four magnetic dioxides of actinides HSE06 missed the measured gap by 0.3 eV on average.", "The remaining notes are on the crystal's structure and ground state.", "A partly filled 5f shell has several states in r²SCAN, and a calculation can end in one that is up to 0.1 eV per atom above the lowest, with another gap and another ranking of the magnetic orders.", "The ground state's moments on neptunium are the spins alone, without the orbital moments that spin–orbit coupling brings. The real moments on neptunium, and their order, may be quite different, or they may vanish.", "r²SCAN puts the filled 5f levels of neptunium too high and the empty ones too low, so the real gap may be much wider than r²SCAN's.", "With spin–orbit coupling a gap in r²SCAN+rVV10 is usually too narrow, so it needn't be nearer the real one than the gap without.", "r²SCAN+rVV10 can choose the wrong magnetic order, or give one to a crystal that really has none."], "caution": "Some of these results are doubtful; see the notes after them.", "values": {"refractive_index_at_long_wavelengths": 2.49, "electronic_permittivity": 6.21, "refractive_index_at_589_nm": 2.79, "refractive_index_at_589_nm_by_polarisation": {"perpendicular to the ab plane": 2.5, "at 44° from b": 2.87, "at 44° from a": 3.0}, "birefringence_at_long_wavelengths": 0.248, "birefringence_at_589_nm": 0.503, "abbe_number": null, "onset_of_direct_absorption_at_1_per_μm_eV": 1.64, "onset_above_band_gap_eV": 0.18, "onset_of_direct_absorption_at_10_per_μm_eV": 2.39, "direct_absorption_at_589_nm_per_μm": 5.4, "efficiency_of_an_ideal_solar_cell_0.5_μm_thick_by_direct_absorption_percent": 25.6}, "structure": {"cell": {"a": 7.356, "b": 12.686, "c": 8.228, "beta": 107.07}, "sites": [["Cs", "2a", 0, 0, 0], ["Cs", "4g", 0, 0.3205, 0], ["Pb", "4h", 0, 0.1647, 0.5], ["Np", "2d", 0, 0.5, 0.5], ["S", "4i", 0.2661, 0, 0.6927], ["S", "8j", 0.2106, 0.3496, 0.6846]], "relaxed_in": "r²SCAN+rVV10", "starting_structure": "a calculated one from the Alexandria database"}, "ground_state": {"method": "r²SCAN+rVV10", "program": "dft", "energy_above_hull_meV_per_atom": 10, "magnetic_order": "antiferromagnetic"}, "notes_on_the_results": {"notes": ["Every transition is moved up by 0.64 eV, which makes the least direct gap 1.47 eV, as in HSE06. That is also its band gap.", "The transition across r²SCAN+rVV10's least direct gap is forbidden or nearly so: its Kane energy 2|p|²/m is under 0.01 eV. The first transition at that point whose mean Kane energy is 1 eV or more lies 2.35 eV higher.", "Some polarisation reaches 1 per μm at 1.57 eV, and at 2.28 eV all of them do, a spread of 0.71 eV. The first polarisation lies along b and the last perpendicular to the ab plane, 88° apart. In between, the strongest absorption falls back to 1.5 per μm, at 1.77 eV.", "Up to 8 eV, the mean ε₂, smoothed by 0.1 eV, has peaks of 2.8 at 2.6 eV and 9.0 at 5.9 eV.", "Light of 589 nm lies above the direct gap, so the index there is the real part of a complex one, which we haven't tested and which can change fast with the wavelength. The mean index rises by 0.0481 from 656 to 486 nm, for an Abbe number of 37.3, which doesn't count, since the crystal absorbs at or near those wavelengths.", "Sunlight (AM1.5G) offers 30.2 mA/cm² above the band gap of 1.47 eV, of which a film 500 nm thick on a mirror, with no reflection at its front, absorbs 23.9. With only the radiative loss of a perfect absorber with that gap, a film's efficiency would be 25.6%.", "In a magnet one shift for all transitions is crude, and those within an ion's own shell, which colour many such crystals, are missing. Its magnetic order, with its orbitals, has less symmetry than the given structure, and so adds to any difference between polarisations. Domains, or warmth, would average that part out. With Pb and Np, spin–orbit coupling could lower the edge by anything from almost nothing to about 1.2 eV, and no value from this spectrum is corrected for that. If p, d or f levels of Pb and Np form a band edge, spin–orbit coupling mixes them, which can brighten a weak or forbidden transition, though not one that parity forbids, and can shrink the spread between polarisations. r²SCAN+rVV10 misplaces the f levels of Np, so the transitions from or to them are unreliable.", "The remaining notes are on the crystal's structure and ground state.", "In its magnetic order, a distortion shifts atoms by up to 0.01 Å, which is averaged out in the structure that is given."]}, "run_times": {"this_property": ["HSE06 single point with band energies, 2 runs (24 atoms, 12 k-points, bands at 9 k-points, spin-polarised): 30 to 38 min each on 32 vCPUs.", "PBEsol+U single point, with its SCF unconverged (24 atoms, 4 k-points, spin-polarised): 2.1 min on 4 vCPUs (AMD EPYC).", "PBEsol+U single point, 2 runs (24 atoms, 4 k-points, spin-polarised): 18 s to 5.6 min each on 4 vCPUs (AMD EPYC).", "PBEsol+U search for the lowest filling of the orbitals (24 atoms, 4 k-points, spin-polarised, light settings): 3.0 min on 4 vCPUs (AMD EPYC).", "r²SCAN+rVV10 single point with independent-particle optics, 2 runs (24 atoms, 64 k-points, spin-polarised): 8.7 min (1 k-point for the optics, 62 empty bands) and 68 min (152 empty bands, k·p interpolation between the k-points) on 16 vCPUs.", "Together these used 57 vCPU-hours."]}}